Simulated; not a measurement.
{"formula": "EuCu2", "space_group": "Imma", "property": "Bader charges", "method": {"name": "r²SCAN, with Bader's analysis of the density", "program": "our DFT code", "known_error": "In our tests on over 100 crystals, our DFT code's and VASP's mean charges of an element differed by 0.01 e in the median, and by about 0.3 e at most, in perchlorates, where our DFT code's match a calculation with all the electrons."}, "notes": ["A Bader charge is not an oxidation state: in a salt it's usually smaller, and in an alloy it also counts how the atoms share the space.", "Our own script averages the atoms' charges, and gives any maximum of the density on a bond between two like atoms of a non-metal or metalloid to those atoms.", "Electrons between the atoms, as in an electride, count as an atom's unless the density has a maximum there.", "The remaining notes are on the crystal's structure and ground state.", "r²SCAN puts Eu's filled 4f levels too high, which narrows the gap of a compound of divalent Eu or closes it, and its volume can be 5% too small.", "r²SCAN can choose the wrong magnetic order in a metal."], "structure": {"cell": {"a": 4.38, "b": 7.109, "c": 7.352}, "sites": [["Eu", "4e", 0, 0.25, 0.0485], ["Cu", "8h", 0, 0.0634, 0.6634]], "relaxed_in": "r²SCAN", "starting_structure": "a calculated one from the Materials Project"}, "values": {"mean_charges_e": {"Eu": 1.22, "Cu": -0.61}, "mean_basin_volumes_Å3": {"Eu": 19.8, "Cu": 18.7}}, "ground_state": {"method": "r²SCAN", "program": "our DFT code", "energy_above_hull_meV_per_atom": 2, "magnetic_order": "ferromagnetic"}, "run_times": {"this_property": ["Our DFT code, r²SCAN single point with Bader charges (6 atoms, 768 k-points, spin-polarised): 2.8 min on 4 vCPUs (AMD EPYC)."]}}